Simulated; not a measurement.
{"material": "amorphous Ga₁₄Si₆Te₈₀", "family": "selector and phase-change alloys", "design": {"base": "Te", "second": "Si", "second_percent": 6, "third": "Ga", "third_percent": 14, "fourth": null, "fourth_percent": 0}, "nominal_atomic_percent": {"Ga": 14.0, "Si": 6.0, "Te": 80.0}, "method": "One cell of this glass, which learned potentials quenched from the melt and DFT then relaxed. One cell's values scatter about the glass's. The melts were cooled under a load, which was chosen to bring six trial glasses near their measured densities. So fast a quench leaves more disorder than a real glass has, and the composition may really crystallise or unmix. VASP then calculated the cells in r²SCAN+rVV10 at one k-point, without spin. A cell counts as relaxed if no force is over 0.15 eV/Å. A learned potential proposes how the ions follow a strain or a field, and directions in which it slides are pinned. That can leave one cell's modulus a fifth too high. The moduli are Voigt's averages, an upper bound. Neighbours are counted within 0.4 Å of the sum of their covalent radii but not across four-membered rings, and their means are over the atoms. The mean bond length averages each kind of bond's median. The formation energy is from the elements' crystals and molecules, whose runs had their own cutoff and k-meshes, with no correction. The electrons' responses are plain r²SCAN's. The spectrum is of independent electrons on a finer mesh, with the empty bands raised by HSE06's shift. Tauc's line is fitted where α is 100,000 to 400,000 per cm. The index is at 1550 nm, from that spectrum alone. The index leaves out the defects' absorption, below the Tauc gap or under 0.25 eV in r²SCAN. A nearly gapless cell's index can be a fifth from the others'.", "check_against_measurements": {"summary": "Against measurements on chalcogenide films and glasses, this method's mean error, and its root-mean-square error in a change, were: density 3% low and 4% (32 cases, and 1 with no value); Young's modulus 14% low and 20% (32 cases); index 7% high and 11% (18 cases); dielectric constant κ 4% high and 24% (8 cases, and 2 with no value); Tauc gap 22% low and 29% (27 cases). Over amorphous materials of all sorts, they were 1% high and 2% for 50 bond lengths, and 1% high and 13% for 53 coordination numbers. Between like materials the Tauc gap did no better than predicting no change. There were too few cases to judge dielectric constant κ. No formation energy or thermal conductivity was compared.", "properties": {"density": {"bar": "met", "least_change_taken_as_resolved": "10%"}, "Young's modulus": {"bar": "missed, with an error in a change of 20%, against a bar of 13% and 44% for predicting no change", "least_change_taken_as_resolved": "22%"}, "refractive index": {"bar": "missed, with an error in a change of 11%, against a bar of 3.5% and 22% for predicting no change", "least_change_taken_as_resolved": "13%"}, "mean bond length": {"bar": "missed, with an error in a change of 2.7% among films, against a bar of 2% and 22% for predicting no change", "least_change_taken_as_resolved": "4%"}, "mean coordination number": {"bar": "missed, with an error in a change of 13% (15% among films), against a bar of 10% and 69% for predicting no change", "least_change_taken_as_resolved": "17%"}}, "failed": {"Tauc gap, between like materials": "an error in a change of 29%, against a bar of 9% and 24% for predicting no change"}}, "atoms_in_the_cell": {"Ga": 14, "Si": 6, "Te": 80}, "density_g_per_cm3": 5.372, "youngs_modulus_gpa": 21.543, "mean_coordination": 2.66, "mean_bond_length_angstrom": 2.703, "formation_energy_ev_per_atom": -0.043, "bulk_modulus_gpa": 14.785, "shear_modulus_gpa": 8.568, "failures": [], "structure_from_the_learned_potential": {"cubic_cell_side_angstrom": 15.15, "positions_angstrom": {"Ga": [[8.473, 14.853, 2.155], [12.104, 5.286, 10.241], [10.268, 11.724, 12.205], [5.26, 3.024, 2.758], [12.083, 6.077, 3.861], [4.58, 6.167, 8.915], [14.87, 0.201, 0.168], [12.147, 9.68, 2.823], [9.574, 3.44, 2.814], [12.67, 14.704, 12.297], [13.54, 11.787, 10.201], [1.689, 3.137, 2.064], [3.406, 10.875, 0.4], [9.338, 7.182, 2.345]], "Si": [[14.392, 8.41, 9.751], [4.516, 11.848, 12.216], [6.8, 10.43, 6.69], [6.564, 11.433, 13.273], [1.474, 8.886, 9.015], [3.372, 4.077, 5.596]], "Te": [[4.895, 11.122, 9.831], [14.889, 14.839, 8.599], [13.2, 1.613, 13.819], [3.627, 4.941, 1.818], [5.798, 0.204, 10.933], [6.579, 5.634, 10.599], [6.984, 6.323, 2.969], [7.348, 0.926, 0.057], [3.263, 6.254, 4.302], [14.381, 9.675, 4.187], [2.057, 1.534, 15.108], [3.92, 14.186, 12.886], [4.637, 3.603, 13.7], [6.263, 8.698, 1.514], [12.082, 8.869, 0.382], [10.599, 8.214, 4.459], [10.173, 1.418, 14.604], [3.121, 7.697, 10.488], [7.875, 10.709, 4.462], [14.809, 6.049, 6.544], [11.012, 5.268, 1.556], [10.748, 5.323, 12.547], [14.623, 5.967, 10.374], [14.651, 6.86, 3.825], [4.679, 0.581, 2.142], [13.767, 9.733, 11.789], [12.034, 12.73, 13.877], [10.761, 1.108, 2.317], [4.471, 9.728, 5.942], [2.187, 13.066, 1.282], [6.199, 6.764, 6.919], [4.436, 12.146, 4.534], [5.949, 11.666, 0.595], [9.215, 3.108, 12.18], [2.757, 10.302, 13.12], [2.635, 13.834, 5.669], [9.294, 4.173, 5.305], [14.276, 5.141, 14.391], [9.824, 0.516, 7.018], [3.003, 4.236, 8.073], [5.742, 6.101, 13.175], [5.77, 3.324, 5.281], [0.412, 8.631, 0.963], [15.021, 2.409, 9.405], [9.191, 8.846, 0.41], [1.678, 2.444, 4.62], [12.161, 0.339, 5.474], [11.084, 15.133, 10.287], [3.326, 15.147, 9.652], [3.094, 8.844, 1.956], [14.546, 0.312, 2.768], [15.096, 12.821, 14.584], [12.101, 2.805, 9.303], [0.967, 2.176, 12.153], [9.144, 12.377, 1.637], [0.113, 12.832, 3.353], [7.642, 8.688, 8.278], [8.965, 3.409, 9.256], [6.711, 15.022, 4.042], [9.965, 9.168, 11.977], [1.231, 6.829, 14.13], [1.625, 8.065, 6.612], [4.177, 0.58, 7.076], [10.985, 12.361, 9.736], [8.192, 13.228, 12.728], [12.543, 12.726, 5.281], [7.371, 3.687, 1.27], [12.063, 4.022, 5.467], [14.485, 11.624, 7.775], [15.003, 13.796, 11.245], [14.413, 4.026, 1.813], [8.807, 13.219, 5.693], [2.109, 11.361, 8.975], [10.791, 6.77, 8.567], [7.044, 12.647, 7.903], [2.644, 4.374, 11.915], [7.111, 1.473, 8.441], [12.586, 8.827, 7.973], [11.792, 12.387, 2.476], [7.185, 9.204, 12.227]]}}, "structure_relaxed_by_dft": {"cubic_cell_side_angstrom": 15.196, "positions_angstrom": {"Ga": [[8.488, 14.801, 2.247], [12.136, 5.434, 10.501], [10.337, 11.843, 12.213], [5.41, 3.138, 2.669], [12.081, 6.137, 3.99], [4.588, 6.04, 8.764], [14.799, 0.243, 0.164], [12.099, 9.694, 2.893], [9.632, 3.487, 2.905], [12.7, 14.893, 12.265], [13.647, 11.871, 10.292], [1.695, 3.172, 1.935], [3.55, 10.968, 0.346], [9.423, 7.217, 2.364]], "Si": [[14.498, 8.466, 9.883], [4.633, 11.711, 12.3], [6.704, 10.359, 6.848], [6.718, 11.386, 13.282], [1.505, 8.876, 9.014], [3.393, 4.073, 5.421]], "Te": [[4.936, 10.806, 9.915], [14.873, 14.946, 8.62], [13.091, 1.828, 13.857], [3.673, 4.942, 1.652], [5.783, 0.444, 10.709], [6.538, 5.482, 10.502], [7.048, 6.273, 2.93], [7.001, 0.549, 0.256], [3.172, 6.244, 4.1], [14.229, 9.804, 4.401], [1.865, 1.628, 14.956], [3.813, 14.029, 12.821], [4.54, 3.522, 13.596], [6.249, 8.524, 1.414], [12.037, 9.051, 0.396], [10.527, 8.24, 4.551], [10.382, 1.559, 14.835], [3.202, 7.63, 10.392], [7.771, 10.88, 4.632], [14.829, 6.079, 6.479], [11.116, 5.318, 1.645], [10.717, 5.612, 12.729], [14.672, 6.065, 10.596], [14.608, 7.048, 3.844], [4.837, 0.696, 2.003], [13.898, 9.84, 11.92], [11.936, 13.056, 13.998], [10.756, 1.092, 2.442], [4.501, 9.554, 5.851], [2.501, 13.394, 0.394], [6.396, 6.582, 6.889], [4.645, 12.103, 4.588], [6.132, 11.52, 0.571], [9.251, 3.293, 12.433], [3.1, 9.934, 13.223], [2.148, 13.195, 5.108], [9.329, 4.124, 5.417], [14.372, 5.405, 14.678], [10.005, 0.666, 7.052], [2.871, 4.255, 7.864], [5.75, 5.981, 13.094], [5.837, 3.378, 5.222], [0.389, 8.969, 0.911], [15.016, 2.472, 9.321], [9.134, 8.838, 0.413], [1.972, 2.204, 4.381], [12.351, 0.102, 5.804], [11.114, 0.092, 10.225], [3.326, 15.013, 9.583], [2.53, 9.829, 2.475], [14.634, 0.006, 2.755], [14.903, 12.913, 14.45], [12.038, 3.016, 9.346], [0.816, 2.221, 12.159], [9.176, 12.296, 1.804], [0.785, 12.629, 2.697], [7.705, 8.566, 8.277], [9.079, 3.323, 9.635], [6.948, 14.942, 4.376], [10.189, 9.277, 12.02], [1.426, 6.924, 14.441], [1.653, 8.052, 6.601], [4.234, 0.555, 7.051], [11.108, 12.511, 9.758], [8.225, 13.288, 12.667], [12.506, 12.5, 5.599], [7.526, 3.867, 1.275], [12.113, 3.971, 5.439], [14.591, 11.736, 7.874], [15.055, 13.928, 11.335], [14.493, 4.124, 1.951], [8.727, 13.333, 5.883], [2.226, 11.353, 8.945], [10.988, 6.77, 8.578], [6.726, 12.47, 8.26], [2.413, 4.526, 12.071], [6.541, 1.608, 8.238], [12.697, 8.951, 8.138], [11.77, 12.361, 2.749], [7.389, 9.187, 12.203]]}}, "run_times": ["melt and quench on a learned NEP in LAMMPS, and an anneal on PET-MAD-S 1.6, 6 runs (100 atoms): 1,465 to 1,875 s each on 4 vCPUs (AMD EPYC).", "r²SCAN+rVV10 relaxation in VASP, 6 runs (100 atoms): 1,105 to 2,718 s each on 16 vCPUs (AMD EPYC, Intel Xeon).", "r²SCAN response to a field in VASP, with no result, 3 runs: 61 to 164 s each on 16 vCPUs (AMD EPYC, Intel Xeon).", "r²SCAN+rVV10 elastic constants in VASP, 6 runs (100 atoms): 1,196 to 1,826 s each on 16 vCPUs (AMD EPYC, Intel Xeon).", "HSE06 levels in VASP, 4 runs (100 atoms): 213 to 363 s each on 16 vCPUs (AMD EPYC, Intel Xeon).", "r²SCAN optical spectrum in VASP, 4 runs (100 atoms): 580 to 889 s each on 16 vCPUs (AMD EPYC, Intel Xeon).", "r²SCAN response to a field in VASP (100 atoms): 2,361 s on 16 vCPUs (Intel Xeon).", "r²SCAN+rVV10 force constants in VASP (100 atoms): 889 s on 16 vCPUs (AMD EPYC)."]}